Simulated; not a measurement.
{"formula": "GeTe", "space_group": "R3m", "property": "point defect", "of": {"defect": "Sb on Ge's site"}, "method": {"name": "DD-RSH-CAM supercell at one k-point, with the atoms relaxed from where r²SCAN+rVV10 left them after a search in PBEsol, and corrected for its size, with r²SCAN+rVV10's changes of energy in a larger supercell of 100 atoms", "program": "VASP 6.6.1, with our DFT code for the band gap and the permittivities, and pydefect 0.10.1 for the correction", "known_error": "This sort of defect wasn't checked systematically, but donors' levels deeper than 0.1 eV were 0.4 eV from measured ones on average, and anion vacancies' 0.2 eV; those tests had no larger supercell and no relaxation in the hybrid. This method failed a later check on impurities in Ge, which was that check's only host with a gap under 1 eV. It missed 3 of 7 measured levels, and we allowed at most a fifth. With each missed one put at a band edge, it was off by 30% of the gap on average, and a guess of mid-gap by 38%. That leaves out 23 more, which it hadn't settled or hadn't been run for."}, "notes": ["Charges from +1 to −1 were calculated, in a supercell of 50 atoms whose images lie 10.8 Å apart. There, at one mean-value k-point, away from Γ, VASP relaxed 13 defect structures with PBEsol, and then, with r²SCAN+rVV10, the best at each charge that the defect held. A relaxation stops, often at its first step in the second functional, once it is predicted to gain under 4 meV more in the first or 8 meV in the second, and that gain is counted. One that runs out of steps may have up to 50 meV left. The size correction (after Kumagai and Oba) uses a static permittivity of 39 to 104 by axis.", "Only the nearest neighbours are listed, so longer bonds may be left out.", "A shallow level's depth isn't the hybrid's own, since the model takes its mass and permittivity from the study in r²SCAN.", "The remaining notes are on the crystal's structure and ground state.", "A real form can lie above another if it is made at high pressure or temperature. DFT can also misrank two forms, as r²SCAN puts rutile above anatase, and hcp Co above bcc.", "Without spin–orbit coupling, a narrow gap in r²SCAN+rVV10 of a compound of Sb, Te, Hg or Tl can be too wide as well as too narrow."], "caution": "Some of these results are doubtful; see the notes after them.", "structure": {"cell": {"a": 4.172, "c": 10.81}, "sites": [["Ge", "3a", 0, 0, 0], ["Te", "3a", 0, 0, 0.4677]], "relaxed_in": "r²SCAN+rVV10", "starting_structure": "a calculated one from the Materials Project"}, "values": {"host_band_gap_eV": 0.56, "stable_charges": [1, 0], "further_charges_may_be_stable": true, "transition_levels": [{"charges": "+1/0", "above_valence_band_eV": 0.56, "below_conduction_band_eV": 0.0, "kind": "shallow donor"}]}, "ground_state": {"method": "r²SCAN+rVV10", "program": "our DFT code", "energy_above_hull_meV_per_atom": 24, "magnetic_order": "none"}, "notes_on_the_results": {"notes": ["VASP then relaxed the perfect cell and three of the defect's structures in DD-RSH-CAM, on the same lattice but without dispersion forces. The perfect cell's atoms moved by up to 0.01 Å, which gained 0.01 eV, and the defect's structures were given the same moves beforehand. The valence-band top is the perfect cell's highest level, moved by r²SCAN's step from its k-point to the true top, and the gap of 0.6 eV is DD-RSH-CAM's by our DFT code. These values leave out spin–orbit coupling, which narrows the ground state's gap by 0.08 eV. DD-RSH-CAM's share of exact exchange falls from 100% at short range to 3% at long range, which is the inverse of the crystal's electronic permittivity, and is half way between at 0.4 Å.", "With r²SCAN+rVV10, VASP also relaxed the states that are stable or nearly so in a larger supercell, of 100 atoms whose images lie 14.0 Å apart, and corrected them likewise. That changed their energies by +0.04 eV at +1, +0.12 eV at 0 and +0.19 eV at −1. DD-RSH-CAM wasn't run in that cell, and its energies at those charges are given the same changes.", "As the Fermi level rises through the gap, the defect's charge goes from +1 to 0. (+1/0) is shallow: no deeper state of its electron was found, and a hydrogen-like model with a calculated band mass of 0.19 free-electron masses binds it by under 0.01 eV. No negative state was found to be stable in the gap (though the crossing (+1/−1) lies only 0.11 eV inside the conduction band).", "Counting from the valence-band top, the study from r²SCAN+rVV10's energies, in HSE06's gap of 0.7 eV, has (+1/0) shallow, under 0.01 eV from the conduction-band bottom by a hydrogen-like model.", "At a charge of +1, it has 6 Te at 2.87 to 3.24 Å, where Ge had 6 Te at 2.81 to 3.24 Å.", "The defect's own relaxation in DD-RSH-CAM gained 0.00 eV at +1, 0.01 eV at 0 and 0.02 eV at −1.", "At a charge of −1 the extra electrons spread widely from each of the search's usual starting structures that settled in PBEsol, whose conduction band lies too low. So four distorted starting structures were relaxed again at a k-point where that band lies 0.08 eV higher. None gave a settled structure with those electrons localised in the gap. A DX centre isn't ruled out.", "The functionals r²SCAN+rVV10, HSE06 and DD-RSH-CAM agree that this defect can turn positive (a donor level), and that it is stable at a charge of +1 and 0. A level counts here however deep it is, and needn't dope the crystal. Further charges may be stable in each. The one level that can be compared is (+1/0): r²SCAN+rVV10, HSE06 and DD-RSH-CAM make it shallow by the same hydrogen-like model, and differ by 1% of the gap. These results aren't independent: each hybrid starts from r²SCAN+rVV10's structures and spins and tries no other charge, and r²SCAN+rVV10 takes HSE06's band edges.", "Across a series of dopants on Ge's site in this crystal, r²SCAN+rVV10 and HSE06 agree on the trend of the levels that both give as values. Among 13 dopants, 33 pairs of those levels have the same charges and lie at least 5% of the gap apart in some functional, and both put 33 of these pairs in the same order. That leaves out any level that one of them doesn't settle, on which they may agree less. On whether a dopant can turn positive, negative, both or neither anywhere in the gap, they agree for 17 of the 21 whose stable charges both give. DD-RSH-CAM has too few of those levels to be compared.", "The remaining notes are on the crystal's structure and ground state.", "The crystal lies 24 meV per atom above another structure of this formula, one from Alexandria in space group R-3m, whose strongest bonds, judged by their lengths, form layers."]}, "run_times": {"this_property": ["Our DFT code, r²SCAN DFPT permittivity and Born charges with their ground state (2 atoms, 9×9×9 k-mesh, 18×18×18 k-mesh for the density and further k-points of its own for the field's response): 2.1 min on 4 vCPUs (Intel Xeon 6975P-C).", "Our DFT code, RPA@r²SCAN dielectric matrix at one q-point with its ground state (2 atoms, 2×2×2 k-mesh, 488 empty bands, 150 eV screening cutoff): 3 s on 4 vCPUs (AMD EPYC).", "Our DFT code, DD-RSH-CAM single point (2 atoms, 7×7×7 k-mesh): 14 s on 16 vCPUs (AMD EPYC).", "Our DFT code, DD-RSH-CAM's screened stand-in single point with band energies (2 atoms, 7×7×7 k-mesh, bands at 8 k-points): 44 s on 16 vCPUs (AMD EPYC).", "Our DFT code, r²SCAN single point, 2 runs (2 atoms): 4 s (9×9×9 k-mesh) and 7 s (196 k-points) on 4 vCPUs (Intel Xeon).", "Our DFT code, r²SCAN single point with band energies, 4 runs (2 atoms): from 4 s (432 k-points, bands at 45 k-points) to 12 s (432 k-points, bands at 249 k-points) on 4 vCPUs, summing to 24 s.", "Our DFT code, HSE06 single point with band energies (2 atoms, 7×7×7 k-mesh, bands at 8 k-points): 24 s on 16 vCPUs (AMD EPYC).", "Our DFT code, r²SCAN DFPT Γ-point phonons, permittivity and Born charges with their ground state (2 atoms, 9×9×9 k-mesh, 18×18×18 k-mesh for the density and further k-points of its own for the field's response): 2.0 min on 4 vCPUs (AMD EPYC).", "pydefect, finite-size charge corrections, 16 runs: 1 to 5 s each on 4 vCPUs (AMD EPYC), summing to 47 s.", "Its runs, timed or not, include those on the perfect crystal, and the semilocal search for the defect's structures."]}}